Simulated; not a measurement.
{"formula": "La2Si2O7", "space_group": "C2/m", "property": "surface energy and band edges", "of": {"face": "(3 1 -1)", "termination": "Si, with LaO at 0.22 Å beneath it as cut"}, "method": {"name": "r²SCAN on a slab, with HSE06 for the band edges that are marked so", "program": "dft", "known_error": "In our tests on ten faces, ionisation energies were on average 0.4 eV off in HSE06 and 0.8 in r²SCAN, and up to 1.1 and 1.7 too low (MgO), and seven faces' affinities 0.3 and 0.4 eV off on average, and up to 0.9 and 1.2; the surface energy is untested."}, "notes": ["The cut parts groups that share a corner in the crystal, and leaves the bridging O on only one of them. Such a face may bond again in a way that wasn't found, and lie much lower.", "The band edges are the crystal's own, and leave out the face's states in the gap.", "The cut breaks 8.3 La–O (2.41 to 2.46 Å) and 2.8 Si–O (1.65 Å) bonds per nm², for the two new faces together.", "The slab is bare and stoichiometric. A learned potential (PET-OMat) chose its cut and starting positions, from which r²SCAN relaxed it, with its middle held. A reconstruction may have been missed.", "The remaining notes are on the crystal's structure and ground state.", "The gap in r²SCAN is typically 20 to 30% too narrow, by our tests."], "caution": "Some of these results are doubtful; see the notes after them.", "structure": {"cell": {"a": 7.269, "b": 9.497, "c": 4.771, "beta": 100.81}, "sites": [["La", "4g", 0, 0.3029, 0], ["Si", "4i", 0.2116, 0, 0.4194], ["O", "2c", 0, 0, 0.5], ["O", "4i", 0.3647, 0, 0.7146], ["O", "8j", 0.2344, 0.1415, 0.2347]], "relaxed_in": "r²SCAN", "starting_structure": "a calculated one from the Alexandria database", "slab": {"atoms": 88, "thickness_A": 17.9, "surface_cell": {"a": 7.21, "b": 10.63, "gamma": 109.5}}}, "values": {"surface_energy_J_per_m2": 0.86, "ionisation_energy_eV": 5.96, "electron_affinity_eV": 0.88, "ionisation_energy_hse06_eV": 6.7, "electron_affinity_hse06_eV": 0.47, "gap_at_face_eV": 4.45, "filled_surface_states_above_valence_top_eV": 0.63, "tensile_surface_stress_averaged_over_directions_N_per_m": 2.0, "outer_atoms_move_out_from_slab_middle_A": {"Si": -1.09}}, "ground_state": {"method": "r²SCAN", "program": "dft", "energy_above_hull_meV_per_atom": 62, "magnetic_order": "none"}, "notes_on_the_results": {"notes": ["Relaxing forms new Si–O bonds of 1.76 Å in place of severed ones.", "It moves Si atoms by up to 1.2 Å, so the values are of a face that has rearranged, and may no longer end as it was cut.", "The remaining notes are on the crystal's structure and ground state.", "The crystal lies 62 meV per atom above another structure of this formula, in space group P4_1."]}, "run_times": {"this_property": ["The learned potential PET-OMat, first guess at the structure, which DFT may not use (11 atoms): 8 s on 4 vCPUs (AMD EPYC).", "The learned potential PET-OMat, screening and relaxations of candidate slabs, 3 runs (at most 128 atoms): from 64 s (1 face) to 11 min (13 faces) on 16 vCPUs (AMD EPYC), summing to 14 min.", "r²SCAN relaxation in a fixed cell, 6 runs (cell with vacuum): from 10 s (33 atoms, 12 k-points, 6 steps) to 51 s (88 atoms, 6 k-points, 10 steps) on 16 vCPUs, summing to 2.6 min.", "r²SCAN single point, 7 runs (cell with vacuum): from 7 s (55 atoms, 4 k-points) to 27 s (55 atoms, 15 k-points) on 16 vCPUs, summing to 1.9 min.", "r²SCAN single point, 5 runs: from 11 s (11 atoms, 66 k-points) to 22 s (33 atoms, 6 k-points, cell with vacuum) on 4 vCPUs (Intel Xeon), summing to 79 s.", "r²SCAN single point with band energies, 3 runs (cell with vacuum): from 44 s (33 atoms, 20 k-points, bands at 38 k-points) to 1.8 min (88 atoms, 6 k-points, bands at 17 k-points) on 16 vCPUs (Intel Xeon), summing to 3.2 min.", "r²SCAN single point with band energies, 2 runs (11 atoms, bands at 1 k-point): 9 s (36 k-points) and 10 s (54 k-points) on 4 vCPUs (Intel Xeon).", "HSE06 single point with band energies (11 atoms, 36 k-points, bands at 3 k-points): 14 s on 16 vCPUs (Intel Xeon).", "HSE06 single point, 3 runs (cell with vacuum): from 14 s (33 atoms, 6 k-points) to 1.7 min (55 atoms, 4 k-points) on 16 vCPUs, summing to 2.5 min.", "Together these used 6.7 vCPU-hours.", "These runs were for 3 cuts of its faces together."]}}